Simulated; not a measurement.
{"material": "amorphous Si₀.₉Al₀.₁N₁.₃ on 4H-SiC", "family": "amorphous insulators on GaN and silicon carbide", "design": {"channel": "4H-SiC", "host": "Si", "guest": "Al", "share": 0.1, "nitrogen": 1}, "what": "one periodic stack of amorphous Si₀.₉Al₀.₁N₁.₃ and 4H-SiC(0001), with two interfaces", "formula": "Al6C120H24N82Si171", "method": "Quenched from the melt with the learned potential PET-MAD, and partly relaxed in r²SCAN with the channel's inner planes held. The barriers use this stack's line-up, HSE06 edges for the channel, and dielectric-dependent PBE0 edges for the vibrating glass. The channel is two mirrored halves, whose backs are capped with hydrogen and face each other across a gap.", "check_against_measurements": {"summary": "Barriers for holes were compared with 18 photoemission values from three groups, mostly of simple oxides on GaN. A change of insulator within one group's values was 0.63 eV off, against 1.03 eV for predicting no change, but among the metal oxides alone it was hardly better than predicting no change. Barriers for electrons failed the same check (1.6 eV off, no better than no change), and oxynitrides, the interface's own dipole and the other properties are unchecked.", "properties": {"barrier for holes": {"bar": "missed, with an error in a change of 0.63 eV, where 0.5 was allowed and predicting no change gives 1.03", "least_change_taken_as_resolved": "0.65 eV"}}, "failed": {"barrier for electrons": "an error in a change of 1.63 eV, against a bar of 0.50 and 1.60 for predicting no change"}}, "known_limit": "Against 12 measured cases on GaN and SiC, ten of this method's conduction edges were within about 0.8 eV, as often high as low. MgO's was about 3 eV too low, and that of an oxide of Al and Ti 1.5 eV too high. So a change in the barrier for electrons between insulators was no better than predicting none.", "caveats": ["By our own rule, a cell is partly crystallised if its cations' strongest Bragg peak is over half a perfect crystal's. Glassy ones have 0.15 to 0.4 of it, and some lie between.", "The hybrid's gaps of these glasses can miss those of real films by about 2 eV either way. Silica's is 9.9 eV against a measured 8.9 (Afanas'ev and Stesmans, 2000), and MgO's barriers on GaN are 2.3 eV for holes and 0.1 for electrons, against a measured 1.2 and 2.8 (Supardan and colleagues, 2019)."], "quench_ps": 13.8, "partly_crystallised": false, "strongest_bragg_peak_of_the_cations": 0.225, "barriers_ev": {"electrons": 1.797, "holes": -0.198}, "r2scan_gap_at_one_k_point_ev": 0.106, "largest_force_left_ev_angstrom": 0.114, "structure_from_learned_potential": {"lattice_angstrom": [[9.228, 5.328, 0.0], [-9.228, 5.328, 0.0], [0.0, 0.0, 46.761]], "sites_fractional": [["Si", 0.0025, 0.5158, 0.5895], ["Si", 0.1663, 0.8417, 0.5838], ["Si", 0.9919, 0.0013, 0.5844], ["Si", 0.1632, 0.3278, 0.5883], ["Si", 0.3249, 0.6626, 0.5871], ["Si", 0.3278, 0.1713, 0.5828], ["Si", 0.496, 0.5037, 0.5837], ["Si", 0.6599, 0.8345, 0.5864], ["Si", 0.4967, 0.0088, 0.5869], ["Si", 0.6572, 0.3405, 0.5843], ["Si", 0.832, 0.6766, 0.5863], ["Si", 0.8264, 0.1765, 0.5885], ["C", 0.1654, 0.6714, 0.5724], ["C", 0.333, 0.0059, 0.5712], ["C", 0.1594, 0.1648, 0.5708], ["C", 0.3266, 0.4983, 0.5721], ["C", 0.4932, 0.8355, 0.5744], ["C", 0.4935, 0.3379, 0.5701], ["C", 0.6646, 0.6708, 0.5717], ["C", 0.8252, 0.0052, 0.5733], ["C", 0.6627, 0.1726, 0.5723], ["C", 0.8323, 0.5066, 0.5743], ["C", 0.997, 0.8374, 0.571], ["C", 0.9992, 0.3409, 0.5761], ["Si", 0.1664, 0.6667, 0.5323], ["Si", 0.3337, 0.0008, 0.5315], ["Si", 0.1653, 0.1667, 0.5313], ["Si", 0.3313, 0.499, 0.5322], ["Si", 0.4987, 0.8337, 0.533], ["Si", 0.499, 0.334, 0.5309], ["Si", 0.6669, 0.6676, 0.5319], ["Si", 0.8314, 0.0011, 0.5327], ["Si", 0.6662, 0.1671, 0.5323], ["Si", 0.8342, 0.5016, 0.533], ["Si", 0.9993, 0.8339, 0.5316], ["Si", 0.0005, 0.3353, 0.5337], ["C", 0.1667, 0.5, 0.5189], ["C", 0.3333, 0.8333, 0.5189], ["C", 0.1667, 1.0, 0.5189], ["C", 0.3333, 0.3333, 0.5189], ["C", 0.5, 0.6667, 0.5189], ["C", 0.5, 0.1667, 0.5189], ["C", 0.6667, 0.5, 0.5189], ["C", 0.8333, 0.8333, 0.5189], ["C", 0.6667, 1.0, 0.5189], ["C", 0.8333, 0.3333, 0.5189], ["C", 0.0, 0.6667, 0.5189], ["C", 0.0, 0.1667, 0.5189], ["Si", 0.1667, 0.5, 0.4784], ["Si", 0.3333, 0.8333, 0.4784], ["Si", 0.1667, 1.0, 0.4784], ["Si", 0.3333, 0.3333, 0.4784], ["Si", 0.5, 0.6667, 0.4784], ["Si", 0.5, 0.1667, 0.4784], ["Si", 0.6667, 0.5, 0.4784], ["Si", 0.8333, 0.8333, 0.4784], ["Si", 0.6667, 1.0, 0.4784], ["Si", 0.8333, 0.3333, 0.4784], ["Si", 0.0, 0.6667, 0.4784], ["Si", 0.0, 0.1667, 0.4784], ["C", 0.1667, 0.6667, 0.4649], ["C", 0.3333, 0.0, 0.4649], ["C", 0.1667, 0.1667, 0.4649], ["C", 0.3333, 0.5, 0.4649], ["C", 0.5, 0.8333, 0.4649], ["C", 0.5, 0.3333, 0.4649], ["C", 0.6667, 0.6667, 0.4649], ["C", 0.8333, 0.0, 0.4649], ["C", 0.6667, 0.1667, 0.4649], ["C", 0.8333, 0.5, 0.4649], ["C", 0.0, 0.8333, 0.4649], ["C", 0.0, 0.3333, 0.4649], ["Si", 0.1667, 0.6667, 0.4245], ["Si", 0.3333, 0.0, 0.4245], ["Si", 0.1667, 0.1667, 0.4245], ["Si", 0.3333, 0.5, 0.4245], ["Si", 0.5, 0.8333, 0.4245], ["Si", 0.5, 0.3333, 0.4245], ["Si", 0.6667, 0.6667, 0.4245], ["Si", 0.8333, 0.0, 0.4245], ["Si", 0.6667, 0.1667, 0.4245], ["Si", 0.8333, 0.5, 0.4245], ["Si", 0.0, 0.8333, 0.4245], ["Si", 0.0, 0.3333, 0.4245], ["C", 1.0, 0.5, 0.4112], ["C", 0.1667, 0.8333, 0.4112], ["C", 0.0, 0.0, 0.4112], ["C", 0.1667, 0.3333, 0.4112], ["C", 0.3333, 0.6667, 0.4112], ["C", 0.3333, 0.1667, 0.4112], ["C", 0.5, 0.5, 0.4112], ["C", 0.6667, 0.8333, 0.4112], ["C", 0.5, 1.0, 0.4112], ["C", 0.6667, 0.3333, 0.4112], ["C", 0.8333, 0.6667, 0.4112], ["C", 0.8333, 0.1667, 0.4112], ["Si", 1.0, 0.5, 0.3707], ["Si", 0.1667, 0.8333, 0.3707], ["Si", 0.0, 0.0, 0.3707], ["Si", 0.1667, 0.3333, 0.3707], ["Si", 0.3333, 0.6667, 0.3707], ["Si", 0.3333, 0.1667, 0.3707], ["Si", 0.5, 0.5, 0.3707], ["Si", 0.6667, 0.8333, 0.3707], ["Si", 0.5, 1.0, 0.3707], ["Si", 0.6667, 0.3333, 0.3707], ["Si", 0.8333, 0.6667, 0.3707], ["Si", 0.8333, 0.1667, 0.3707], ["C", 0.1667, 0.6667, 0.3572], ["C", 0.3333, 0.0, 0.3572], ["C", 0.1667, 0.1667, 0.3572], ["C", 0.3333, 0.5, 0.3572], ["C", 0.5, 0.8333, 0.3572], ["C", 0.5, 0.3333, 0.3572], ["C", 0.6667, 0.6667, 0.3572], ["C", 0.8333, 0.0, 0.3572], ["C", 0.6667, 0.1667, 0.3572], ["C", 0.8333, 0.5, 0.3572], ["C", 0.0, 0.8333, 0.3572], ["C", 0.0, 0.3333, 0.3572], ["H", 0.1667, 0.6667, 0.3343], ["H", 0.3333, 0.0, 0.3343], ["H", 0.1667, 0.1667, 0.3343], ["H", 0.3333, 0.5, 0.3343], ["H", 0.5, 0.8333, 0.3343], ["H", 0.5, 0.3333, 0.3343], ["H", 0.6667, 0.6667, 0.3343], ["H", 0.8333, 0.0, 0.3343], ["H", 0.6667, 0.1667, 0.3343], ["H", 0.8333, 0.5, 0.3343], ["H", 0.0, 0.8333, 0.3343], ["H", 0.0, 0.3333, 0.3343], ["Si", 0.0146, 0.4949, 0.9963], ["Si", 0.1692, 0.8337, 0.9996], ["Si", 0.9994, 0.0046, 0.0002], ["Si", 0.1839, 0.3343, 0.9985], ["Si", 0.3378, 0.6723, 0.9968], ["Si", 0.3372, 0.1634, 0.0004], ["Si", 0.5114, 0.503, 0.0001], ["Si", 0.6637, 0.8318, 0.0019], ["Si", 0.5026, 0.0042, 0.0009], ["Si", 0.6731, 0.3373, 0.0004], ["Si", 0.8395, 0.6718, 1.0], ["Si", 0.8302, 0.1622, 0.9982], ["C", 0.1693, 0.6656, 0.012], ["C", 0.3349, 0.9987, 0.0138], ["C", 0.1713, 0.1659, 0.0132], ["C", 0.3424, 0.507, 0.0118], ["C", 0.4992, 0.8354, 0.0133], ["C", 0.5034, 0.3325, 0.014], ["C", 0.6723, 0.6686, 0.0144], ["C", 0.8316, 0.0006, 0.0141], ["C", 0.67, 0.1694, 0.0132], ["C", 0.8444, 0.5036, 0.0113], ["C", 0.0042, 0.8379, 0.0126], ["C", 0.0058, 0.3275, 0.0106], ["Si", 0.1669, 0.6659, 0.0531], ["Si", 0.3335, 0.9998, 0.0542], ["Si", 0.1674, 0.1668, 0.0538], ["Si", 0.3349, 0.5019, 0.0531], ["Si", 0.499, 0.8332, 0.054], ["Si", 0.5003, 0.3331, 0.0541], ["Si", 0.6675, 0.6667, 0.0543], ["Si", 0.8331, 0.0007, 0.0541], ["Si", 0.6674, 0.1671, 0.0539], ["Si", 0.8361, 0.5011, 0.0531], ["Si", 0.0005, 0.834, 0.0536], ["Si", 0.0011, 0.3323, 0.0527], ["C", 0.1667, 0.5, 0.0672], ["C", 0.3333, 0.8333, 0.0672], ["C", 0.1667, 1.0, 0.0672], ["C", 0.3333, 0.3333, 0.0672], ["C", 0.5, 0.6667, 0.0672], ["C", 0.5, 0.1667, 0.0672], ["C", 0.6667, 0.5, 0.0672], ["C", 0.8333, 0.8333, 0.0672], ["C", 0.6667, 1.0, 0.0672], ["C", 0.8333, 0.3333, 0.0672], ["C", 0.0, 0.6667, 0.0672], ["C", 0.0, 0.1667, 0.0672], ["Si", 0.1667, 0.5, 0.1077], ["Si", 0.3333, 0.8333, 0.1077], ["Si", 0.1667, 1.0, 0.1077], ["Si", 0.3333, 0.3333, 0.1077], ["Si", 0.5, 0.6667, 0.1077], ["Si", 0.5, 0.1667, 0.1077], ["Si", 0.6667, 0.5, 0.1077], ["Si", 0.8333, 0.8333, 0.1077], ["Si", 0.6667, 1.0, 0.1077], ["Si", 0.8333, 0.3333, 0.1077], ["Si", 0.0, 0.6667, 0.1077], ["Si", 0.0, 0.1667, 0.1077], ["C", 0.1667, 0.6667, 0.1212], ["C", 0.3333, 0.0, 0.1212], ["C", 0.1667, 0.1667, 0.1212], ["C", 0.3333, 0.5, 0.1212], ["C", 0.5, 0.8333, 0.1212], ["C", 0.5, 0.3333, 0.1212], ["C", 0.6667, 0.6667, 0.1212], ["C", 0.8333, 0.0, 0.1212], ["C", 0.6667, 0.1667, 0.1212], ["C", 0.8333, 0.5, 0.1212], ["C", 0.0, 0.8333, 0.1212], ["C", 0.0, 0.3333, 0.1212], ["Si", 0.1667, 0.6667, 0.1615], ["Si", 0.3333, 0.0, 0.1615], ["Si", 0.1667, 0.1667, 0.1615], ["Si", 0.3333, 0.5, 0.1615], ["Si", 0.5, 0.8333, 0.1615], ["Si", 0.5, 0.3333, 0.1615], ["Si", 0.6667, 0.6667, 0.1615], ["Si", 0.8333, 0.0, 0.1615], ["Si", 0.6667, 0.1667, 0.1615], ["Si", 0.8333, 0.5, 0.1615], ["Si", 0.0, 0.8333, 0.1615], ["Si", 0.0, 0.3333, 0.1615], ["C", 1.0, 0.5, 0.1749], ["C", 0.1667, 0.8333, 0.1749], ["C", 0.0, 0.0, 0.1749], ["C", 0.1667, 0.3333, 0.1749], ["C", 0.3333, 0.6667, 0.1749], ["C", 0.3333, 0.1667, 0.1749], ["C", 0.5, 0.5, 0.1749], ["C", 0.6667, 0.8333, 0.1749], ["C", 0.5, 1.0, 0.1749], ["C", 0.6667, 0.3333, 0.1749], ["C", 0.8333, 0.6667, 0.1749], ["C", 0.8333, 0.1667, 0.1749], ["Si", 1.0, 0.5, 0.2154], ["Si", 0.1667, 0.8333, 0.2154], ["Si", 0.0, 0.0, 0.2154], ["Si", 0.1667, 0.3333, 0.2154], ["Si", 0.3333, 0.6667, 0.2154], ["Si", 0.3333, 0.1667, 0.2154], ["Si", 0.5, 0.5, 0.2154], ["Si", 0.6667, 0.8333, 0.2154], ["Si", 0.5, 1.0, 0.2154], ["Si", 0.6667, 0.3333, 0.2154], ["Si", 0.8333, 0.6667, 0.2154], ["Si", 0.8333, 0.1667, 0.2154], ["C", 0.1667, 0.6667, 0.2289], ["C", 0.3333, 0.0, 0.2289], ["C", 0.1667, 0.1667, 0.2289], ["C", 0.3333, 0.5, 0.2289], ["C", 0.5, 0.8333, 0.2289], ["C", 0.5, 0.3333, 0.2289], ["C", 0.6667, 0.6667, 0.2289], ["C", 0.8333, 0.0, 0.2289], ["C", 0.6667, 0.1667, 0.2289], ["C", 0.8333, 0.5, 0.2289], ["C", 0.0, 0.8333, 0.2289], ["C", 0.0, 0.3333, 0.2289], ["H", 0.1667, 0.6667, 0.2518], ["H", 0.3333, 0.0, 0.2518], ["H", 0.1667, 0.1667, 0.2518], ["H", 0.3333, 0.5, 0.2518], ["H", 0.5, 0.8333, 0.2518], ["H", 0.5, 0.3333, 0.2518], ["H", 0.6667, 0.6667, 0.2518], ["H", 0.8333, 0.0, 0.2518], ["H", 0.6667, 0.1667, 0.2518], ["H", 0.8333, 0.5, 0.2518], ["H", 0.0, 0.8333, 0.2518], ["H", 0.0, 0.3333, 0.2518], ["Si", 0.5948, 0.3475, 0.9], ["N", 0.1961, 0.7976, 0.8607], ["N", 0.2275, 0.3395, 0.9623], ["N", 0.27, 0.167, 0.7167], ["Si", 0.505, 0.1383, 0.761], ["Si", 0.1723, 0.5762, 0.6481], ["N", 0.3271, 0.9637, 0.9117], ["N", 0.0218, 0.7468, 0.8094], ["Si", 0.3153, 0.8241, 0.741], ["N", 0.0902, 0.668, 0.9133], ["Al", 0.7035, 0.4552, 0.7864], ["N", 0.6129, 0.1941, 0.9119], ["Si", 0.6952, 0.5051, 0.9494], ["N", 0.5127, 0.4416, 0.7819], ["N", 0.0174, 0.0595, 0.757], ["N", 0.017, 0.2321, 0.9204], ["Si", 0.4119, 0.506, 0.7641], ["N", 0.7339, 0.5651, 0.6913], ["N", 0.8863, 0.1403, 0.6785], ["N", 0.8225, 0.678, 0.9621], ["Si", 0.4828, 0.3505, 0.636], ["Si", 0.3811, 0.3272, 0.95], ["Al", 0.1414, 0.9959, 0.7372], ["Si", 0.666, 0.1886, 0.9474], ["Si", 0.4294, 0.7526, 0.687], ["N", 0.2629, 0.7264, 0.6716], ["N", 0.8173, 0.8509, 0.6734], ["N", 0.3158, 0.3552, 0.8708], ["N", 0.2846, 0.249, 0.8203], ["N", 0.3505, 0.1288, 0.77], ["N", 0.5303, 0.4821, 0.9635], ["N", 0.8971, 0.5346, 0.7682], ["N", 0.7351, 0.2981, 0.6665], ["N", 0.2191, 0.7228, 0.7688], ["N", 0.3158, 0.176, 0.6209], ["Si", 0.859, 0.8975, 0.7499], ["N", 0.4006, 0.8775, 0.8152], ["N", 0.3463, 0.707, 0.9581], ["Si", 0.3441, 0.9424, 0.8454], ["N", 0.6503, 0.8226, 0.9648], ["Si", 0.0151, 0.7222, 0.637], ["N", 0.9447, 0.8449, 0.7244], ["N", 0.3244, 0.6316, 0.6235], ["N", 0.9457, 0.9445, 0.8243], ["N", 0.7784, 0.778, 0.7777], ["N", 0.5785, 0.3635, 0.863], ["Si", 0.8284, 0.8512, 0.6374], ["N", 0.2428, 0.327, 0.7657], ["N", 0.6193, 0.8119, 0.8271], ["Si", 0.2745, 0.3187, 0.7289], ["Si", 0.3196, 0.0116, 0.6348], ["Si", 0.6526, 0.8251, 0.897], ["N", 0.6659, 0.2855, 0.7615], ["N", 0.1099, 0.3037, 0.7201], ["N", 0.8018, 0.1501, 0.9597], ["N", 0.5517, 0.6492, 0.8945], ["N", 0.8679, 0.3957, 0.7156], ["Si", 0.1654, 0.8333, 0.8954], ["N", 0.4473, 0.3512, 0.9157], ["N", 0.0315, 0.5729, 0.6259], ["Si", 0.1415, 0.1772, 0.631], ["N", 0.5049, 0.0139, 0.9613], ["Si", 0.7657, 0.9662, 0.6907], ["N", 0.0216, 0.7556, 0.6727], ["N", 0.1349, 0.5945, 0.8151], ["N", 0.619, 0.3335, 0.6198], ["Si", 0.8779, 0.7755, 0.8078], ["N", 0.8612, 0.7156, 0.6228], ["Si", 0.7394, 0.4753, 0.8424], ["Si", 0.9043, 0.0896, 0.9412], ["Al", 0.5995, 0.6683, 0.8032], ["N", 0.0654, 0.3966, 0.6615], ["Al", 0.8094, 0.2458, 0.8046], ["N", 0.1857, 0.8389, 0.9624], ["N", 0.7428, 0.9337, 0.7281], ["N", 0.8211, 0.9148, 0.9206], ["Si", 0.3502, 0.271, 0.7873], ["Si", 0.8791, 0.2705, 0.6584], ["N", 0.2399, 0.4508, 0.9093], ["Si", 0.1531, 0.2747, 0.8919], ["Si", 0.7937, 0.948, 0.8353], ["N", 0.4207, 0.6396, 0.7852], ["N", 0.5069, 0.99, 0.8623], ["N", 0.4073, 0.7518, 0.7229], ["N", 0.7297, 0.6073, 0.82], ["Si", 0.0453, 0.2317, 0.7566], ["N", 0.6881, 0.3449, 0.963], ["N", 0.2148, 0.8733, 0.7213], ["Si", 0.5165, 0.849, 0.9489], ["Si", 0.6469, 0.2056, 0.636], ["Si", 0.8124, 0.8313, 0.9531], ["N", 0.2931, 0.0157, 0.6698], ["N", 0.4622, 0.3329, 0.6715], ["Si", 0.3889, 0.2685, 0.8512], ["Al", 0.1316, 0.0744, 0.8392], ["Si", 0.3038, 0.1757, 0.6823], ["N", 0.4305, 0.4813, 0.7269], ["N", 0.1689, 0.2056, 0.6664], ["Si", 0.49, 0.6473, 0.6365], ["N", 0.7999, 0.2008, 0.6241], ["Si", 0.0627, 0.669, 0.8395], ["Si", 0.9352, 0.9447, 0.8895], ["N", 0.343, 0.1559, 0.9624], ["N", 0.4898, 0.9848, 0.7472], ["Si", 0.0667, 0.2635, 0.6857], ["N", 0.7485, 0.0777, 0.8234], ["Si", 0.5684, 0.9392, 0.8316], ["N", 0.5868, 0.9278, 0.6872], ["N", 0.0721, 0.107, 0.8761], ["Si", 0.8498, 0.3739, 0.7512], ["N", 0.4915, 0.4991, 0.6205], ["N", 0.1744, 0.8626, 0.6201], ["N", 0.4892, 0.0423, 0.6238], ["N", 0.0674, 0.4984, 0.9593], ["N", 0.9621, 0.9956, 0.964], ["Si", 0.8791, 0.7495, 0.6941], ["Si", 0.1349, 0.3927, 0.9398], ["N", 0.9854, 0.0133, 0.6214], ["Si", 0.3082, 0.704, 0.7987], ["N", 0.9228, 0.2784, 0.7692], ["Si", 0.0527, 0.6405, 0.786], ["Si", 0.5728, 0.9144, 0.7262], ["N", 0.3074, 0.0779, 0.8505], ["Si", 0.5063, 0.0161, 0.8981], ["Si", 0.4118, 0.4857, 0.8977], ["N", 0.6555, 0.8072, 0.6229], ["N", 0.4745, 0.6308, 0.672], ["Si", 0.9167, 0.6253, 0.898], ["Si", 0.1676, 0.6771, 0.9464], ["Si", 0.3288, 0.9977, 0.9486], ["Al", 0.5338, 0.5143, 0.6934], ["N", 0.7482, 0.3679, 0.8166], ["N", 0.9058, 0.5677, 0.862], ["N", 0.993, 0.8205, 0.894], ["N", 0.7835, 0.9173, 0.8712], ["N", 0.7471, 0.5071, 0.9135], ["Si", 0.767, 0.423, 0.6937], ["N", 0.5598, 0.9032, 0.9139], ["Si", 0.1983, 0.8391, 0.6865]]}, "structure_after_r2scan": {"lattice_angstrom": [[9.228, 5.328, 0.0], [-9.228, 5.328, 0.0], [0.0, 0.0, 46.761]], "sites_fractional": [["Si", 0.0021, 0.51, 0.5896], ["Si", 0.1661, 0.8368, 0.5842], ["Si", 0.9915, 0.9969, 0.5849], ["Si", 0.1635, 0.324, 0.5883], ["Si", 0.3255, 0.6584, 0.5874], ["Si", 0.3279, 0.1667, 0.5831], ["Si", 0.4965, 0.499, 0.5842], ["Si", 0.6598, 0.8295, 0.5869], ["Si", 0.4968, 0.0037, 0.5872], ["Si", 0.6578, 0.3364, 0.5849], ["Si", 0.8321, 0.6718, 0.5866], ["Si", 0.8268, 0.1713, 0.5885], ["C", 0.1655, 0.6675, 0.5727], ["C", 0.3329, 0.002, 0.5717], ["C", 0.1599, 0.1615, 0.5711], ["C", 0.328, 0.4955, 0.5724], ["C", 0.4938, 0.8319, 0.5747], ["C", 0.4938, 0.3337, 0.5705], ["C", 0.6646, 0.6669, 0.5721], ["C", 0.8254, 0.0009, 0.5736], ["C", 0.6629, 0.1688, 0.5727], ["C", 0.8321, 0.5025, 0.5745], ["C", 0.9972, 0.8338, 0.5714], ["C", 0.9989, 0.3366, 0.5761], ["Si", 0.1666, 0.666, 0.5325], ["Si", 0.3335, 0.0002, 0.5317], ["Si", 0.1653, 0.1659, 0.5315], ["Si", 0.3315, 0.4984, 0.5323], ["Si", 0.4988, 0.833, 0.5331], ["Si", 0.4988, 0.3334, 0.5311], ["Si", 0.6668, 0.6668, 0.5321], ["Si", 0.8312, 0.0001, 0.5328], ["Si", 0.6661, 0.1665, 0.5325], ["Si", 0.834, 0.5008, 0.533], ["Si", 0.9993, 0.8334, 0.5318], ["Si", 0.0004, 0.3345, 0.5337], ["C", 0.1667, 0.5, 0.5189], ["C", 0.3333, 0.8333, 0.5189], ["C", 0.1667, 1.0, 0.5189], ["C", 0.3333, 0.3333, 0.5189], ["C", 0.5, 0.6667, 0.5189], ["C", 0.5, 0.1667, 0.5189], ["C", 0.6667, 0.5, 0.5189], ["C", 0.8333, 0.8333, 0.5189], ["C", 0.6667, 1.0, 0.5189], ["C", 0.8333, 0.3333, 0.5189], ["C", 0.0, 0.6667, 0.5189], ["C", 0.0, 0.1667, 0.5189], ["Si", 0.1667, 0.5, 0.4784], ["Si", 0.3333, 0.8333, 0.4784], ["Si", 0.1667, 1.0, 0.4784], ["Si", 0.3333, 0.3333, 0.4784], ["Si", 0.5, 0.6667, 0.4784], ["Si", 0.5, 0.1667, 0.4784], ["Si", 0.6667, 0.5, 0.4784], ["Si", 0.8333, 0.8333, 0.4784], ["Si", 0.6667, 1.0, 0.4784], ["Si", 0.8333, 0.3333, 0.4784], ["Si", 0.0, 0.6667, 0.4784], ["Si", 0.0, 0.1667, 0.4784], ["C", 0.1667, 0.6667, 0.4649], ["C", 0.3333, 0.0, 0.4649], ["C", 0.1667, 0.1667, 0.4649], ["C", 0.3333, 0.5, 0.4649], ["C", 0.5, 0.8333, 0.4649], ["C", 0.5, 0.3333, 0.4649], ["C", 0.6667, 0.6667, 0.4649], ["C", 0.8333, 0.0, 0.4649], ["C", 0.6667, 0.1667, 0.4649], ["C", 0.8333, 0.5, 0.4649], ["C", 0.0, 0.8333, 0.4649], ["C", 0.0, 0.3333, 0.4649], ["Si", 0.1667, 0.6667, 0.4245], ["Si", 0.3333, 0.0, 0.4245], ["Si", 0.1667, 0.1667, 0.4245], ["Si", 0.3333, 0.5, 0.4245], ["Si", 0.5, 0.8333, 0.4245], ["Si", 0.5, 0.3333, 0.4245], ["Si", 0.6667, 0.6667, 0.4245], ["Si", 0.8333, 0.0, 0.4245], ["Si", 0.6667, 0.1667, 0.4245], ["Si", 0.8333, 0.5, 0.4245], ["Si", 0.0, 0.8333, 0.4245], ["Si", 0.0, 0.3333, 0.4245], ["C", 1.0, 0.5, 0.4112], ["C", 0.1667, 0.8333, 0.4112], ["C", 0.0, 0.0, 0.4112], ["C", 0.1667, 0.3333, 0.4112], ["C", 0.3333, 0.6667, 0.4112], ["C", 0.3333, 0.1667, 0.4112], ["C", 0.5, 0.5, 0.4112], ["C", 0.6667, 0.8333, 0.4112], ["C", 0.5, 1.0, 0.4112], ["C", 0.6667, 0.3333, 0.4112], ["C", 0.8333, 0.6667, 0.4112], ["C", 0.8333, 0.1667, 0.4112], ["Si", 1.0, 0.5, 0.3707], ["Si", 0.1667, 0.8333, 0.3707], ["Si", 0.0, 0.0, 0.3707], ["Si", 0.1667, 0.3333, 0.3707], ["Si", 0.3333, 0.6667, 0.3707], ["Si", 0.3333, 0.1667, 0.3707], ["Si", 0.5, 0.5, 0.3707], ["Si", 0.6667, 0.8333, 0.3707], ["Si", 0.5, 1.0, 0.3707], ["Si", 0.6667, 0.3333, 0.3707], ["Si", 0.8333, 0.6667, 0.3707], ["Si", 0.8333, 0.1667, 0.3707], ["C", 0.1667, 0.6667, 0.3572], ["C", 0.3333, 0.0, 0.3572], ["C", 0.1667, 0.1667, 0.3572], ["C", 0.3333, 0.5, 0.3572], ["C", 0.5, 0.8333, 0.3572], ["C", 0.5, 0.3333, 0.3572], ["C", 0.6667, 0.6667, 0.3572], ["C", 0.8333, 0.0, 0.3572], ["C", 0.6667, 0.1667, 0.3572], ["C", 0.8333, 0.5, 0.3572], ["C", 0.0, 0.8333, 0.3572], ["C", 0.0, 0.3333, 0.3572], ["H", 0.1667, 0.6667, 0.3343], ["H", 0.3333, 0.0, 0.3343], ["H", 0.1667, 0.1667, 0.3343], ["H", 0.3333, 0.5, 0.3343], ["H", 0.5, 0.8333, 0.3343], ["H", 0.5, 0.3333, 0.3343], ["H", 0.6667, 0.6667, 0.3343], ["H", 0.8333, 0.0, 0.3343], ["H", 0.6667, 0.1667, 0.3343], ["H", 0.8333, 0.5, 0.3343], ["H", 0.0, 0.8333, 0.3343], ["H", 0.0, 0.3333, 0.3343], ["Si", 0.0148, 0.494, 0.9967], ["Si", 0.1695, 0.8325, 0.0001], ["Si", 0.9987, 0.0024, 0.0005], ["Si", 0.1831, 0.3325, 0.9991], ["Si", 0.3377, 0.6707, 0.9975], ["Si", 0.3365, 0.1612, 0.0009], ["Si", 0.5102, 0.5007, 0.0007], ["Si", 0.6639, 0.83, 0.0022], ["Si", 0.5032, 0.0028, 0.0012], ["Si", 0.6721, 0.3352, 0.0007], ["Si", 0.8378, 0.6692, 0.0002], ["Si", 0.8308, 0.1612, 0.9986], ["C", 0.1693, 0.6647, 0.0126], ["C", 0.3356, 0.9973, 0.0142], ["C", 0.1707, 0.164, 0.0136], ["C", 0.3415, 0.5054, 0.0124], ["C", 0.4998, 0.8343, 0.0137], ["C", 0.5024, 0.3304, 0.0145], ["C", 0.6717, 0.667, 0.0148], ["C", 0.8315, 0.9992, 0.0145], ["C", 0.6703, 0.168, 0.0135], ["C", 0.8434, 0.502, 0.0117], ["C", 0.0036, 0.8358, 0.0128], ["C", 0.0056, 0.3264, 0.0111], ["Si", 0.1668, 0.6657, 0.0532], ["Si", 0.3336, 0.9996, 0.0543], ["Si", 0.1671, 0.1662, 0.0539], ["Si", 0.3348, 0.5017, 0.0532], ["Si", 0.4992, 0.833, 0.054], ["Si", 0.5001, 0.3325, 0.0542], ["Si", 0.6673, 0.6664, 0.0544], ["Si", 0.8329, 0.0004, 0.0542], ["Si", 0.6673, 0.1667, 0.054], ["Si", 0.8361, 0.501, 0.0531], ["Si", 0.0003, 0.8336, 0.0536], ["Si", 0.0009, 0.3319, 0.0528], ["C", 0.1667, 0.5, 0.0672], ["C", 0.3333, 0.8333, 0.0672], ["C", 0.1667, 1.0, 0.0672], ["C", 0.3333, 0.3333, 0.0672], ["C", 0.5, 0.6667, 0.0672], ["C", 0.5, 0.1667, 0.0672], ["C", 0.6667, 0.5, 0.0672], ["C", 0.8333, 0.8333, 0.0672], ["C", 0.6667, 1.0, 0.0672], ["C", 0.8333, 0.3333, 0.0672], ["C", 0.0, 0.6667, 0.0672], ["C", 0.0, 0.1667, 0.0672], ["Si", 0.1667, 0.5, 0.1077], ["Si", 0.3333, 0.8333, 0.1077], ["Si", 0.1667, 1.0, 0.1077], ["Si", 0.3333, 0.3333, 0.1077], ["Si", 0.5, 0.6667, 0.1077], ["Si", 0.5, 0.1667, 0.1077], ["Si", 0.6667, 0.5, 0.1077], ["Si", 0.8333, 0.8333, 0.1077], ["Si", 0.6667, 1.0, 0.1077], ["Si", 0.8333, 0.3333, 0.1077], ["Si", 0.0, 0.6667, 0.1077], ["Si", 0.0, 0.1667, 0.1077], ["C", 0.1667, 0.6667, 0.1212], ["C", 0.3333, 0.0, 0.1212], ["C", 0.1667, 0.1667, 0.1212], ["C", 0.3333, 0.5, 0.1212], ["C", 0.5, 0.8333, 0.1212], ["C", 0.5, 0.3333, 0.1212], ["C", 0.6667, 0.6667, 0.1212], ["C", 0.8333, 0.0, 0.1212], ["C", 0.6667, 0.1667, 0.1212], ["C", 0.8333, 0.5, 0.1212], ["C", 0.0, 0.8333, 0.1212], ["C", 0.0, 0.3333, 0.1212], ["Si", 0.1667, 0.6667, 0.1615], ["Si", 0.3333, 0.0, 0.1615], ["Si", 0.1667, 0.1667, 0.1615], ["Si", 0.3333, 0.5, 0.1615], ["Si", 0.5, 0.8333, 0.1615], ["Si", 0.5, 0.3333, 0.1615], ["Si", 0.6667, 0.6667, 0.1615], ["Si", 0.8333, 0.0, 0.1615], ["Si", 0.6667, 0.1667, 0.1615], ["Si", 0.8333, 0.5, 0.1615], ["Si", 0.0, 0.8333, 0.1615], ["Si", 0.0, 0.3333, 0.1615], ["C", 1.0, 0.5, 0.1749], ["C", 0.1667, 0.8333, 0.1749], ["C", 0.0, 0.0, 0.1749], ["C", 0.1667, 0.3333, 0.1749], ["C", 0.3333, 0.6667, 0.1749], ["C", 0.3333, 0.1667, 0.1749], ["C", 0.5, 0.5, 0.1749], ["C", 0.6667, 0.8333, 0.1749], ["C", 0.5, 1.0, 0.1749], ["C", 0.6667, 0.3333, 0.1749], ["C", 0.8333, 0.6667, 0.1749], ["C", 0.8333, 0.1667, 0.1749], ["Si", 1.0, 0.5, 0.2154], ["Si", 0.1667, 0.8333, 0.2154], ["Si", 0.0, 0.0, 0.2154], ["Si", 0.1667, 0.3333, 0.2154], ["Si", 0.3333, 0.6667, 0.2154], ["Si", 0.3333, 0.1667, 0.2154], ["Si", 0.5, 0.5, 0.2154], ["Si", 0.6667, 0.8333, 0.2154], ["Si", 0.5, 1.0, 0.2154], ["Si", 0.6667, 0.3333, 0.2154], ["Si", 0.8333, 0.6667, 0.2154], ["Si", 0.8333, 0.1667, 0.2154], ["C", 0.1667, 0.6667, 0.2289], ["C", 0.3333, 0.0, 0.2289], ["C", 0.1667, 0.1667, 0.2289], ["C", 0.3333, 0.5, 0.2289], ["C", 0.5, 0.8333, 0.2289], ["C", 0.5, 0.3333, 0.2289], ["C", 0.6667, 0.6667, 0.2289], ["C", 0.8333, 0.0, 0.2289], ["C", 0.6667, 0.1667, 0.2289], ["C", 0.8333, 0.5, 0.2289], ["C", 0.0, 0.8333, 0.2289], ["C", 0.0, 0.3333, 0.2289], ["H", 0.1667, 0.6667, 0.2518], ["H", 0.3333, 0.0, 0.2518], ["H", 0.1667, 0.1667, 0.2518], ["H", 0.3333, 0.5, 0.2518], ["H", 0.5, 0.8333, 0.2518], ["H", 0.5, 0.3333, 0.2518], ["H", 0.6667, 0.6667, 0.2518], ["H", 0.8333, 0.0, 0.2518], ["H", 0.6667, 0.1667, 0.2518], ["H", 0.8333, 0.5, 0.2518], ["H", 0.0, 0.8333, 0.2518], ["H", 0.0, 0.3333, 0.2518], ["Si", 0.6008, 0.3436, 0.9002], ["N", 0.1984, 0.7893, 0.8617], ["N", 0.2274, 0.336, 0.9632], ["N", 0.2754, 0.1527, 0.7176], ["Si", 0.5083, 0.1162, 0.7633], ["Si", 0.1708, 0.5659, 0.6479], ["N", 0.3296, 0.9596, 0.9125], ["N", 0.0224, 0.735, 0.8106], ["Si", 0.3113, 0.8068, 0.7409], ["N", 0.0921, 0.6673, 0.9145], ["Al", 0.7012, 0.4357, 0.7868], ["N", 0.6141, 0.1892, 0.9124], ["Si", 0.691, 0.4998, 0.9491], ["N", 0.52, 0.4347, 0.7832], ["N", 0.0184, 0.0445, 0.757], ["N", 0.0197, 0.2314, 0.921], ["Si", 0.4159, 0.4948, 0.7641], ["N", 0.7329, 0.553, 0.692], ["N", 0.8863, 0.1321, 0.6805], ["N", 0.8182, 0.674, 0.9627], ["Si", 0.4818, 0.3411, 0.6361], ["Si", 0.3808, 0.3232, 0.9502], ["Al", 0.1319, 0.9764, 0.7345], ["Si", 0.6676, 0.1858, 0.9476], ["Si", 0.426, 0.7387, 0.687], ["N", 0.2597, 0.7122, 0.6727], ["N", 0.8186, 0.8426, 0.674], ["N", 0.3216, 0.349, 0.8723], ["N", 0.2915, 0.2434, 0.8215], ["N", 0.3655, 0.1198, 0.7745], ["N", 0.5284, 0.4772, 0.9647], ["N", 0.8945, 0.5142, 0.7706], ["N", 0.7327, 0.2823, 0.6673], ["N", 0.2171, 0.7075, 0.7693], ["N", 0.315, 0.1694, 0.6218], ["Si", 0.8578, 0.885, 0.7498], ["N", 0.3984, 0.8637, 0.816], ["N", 0.3488, 0.707, 0.9593], ["Si", 0.3437, 0.9332, 0.8455], ["N", 0.6506, 0.8204, 0.9653], ["Si", 0.0143, 0.7134, 0.6371], ["N", 0.9373, 0.8236, 0.7251], ["N", 0.3246, 0.6256, 0.6242], ["N", 0.9481, 0.9361, 0.8264], ["N", 0.7821, 0.7722, 0.7794], ["N", 0.5822, 0.3589, 0.8637], ["Si", 0.8289, 0.8448, 0.6374], ["N", 0.2498, 0.3133, 0.7663], ["N", 0.6221, 0.8029, 0.8278], ["Si", 0.2803, 0.3054, 0.729], ["Si", 0.3185, 0.0041, 0.6349], ["Si", 0.6548, 0.8244, 0.8971], ["N", 0.6774, 0.254, 0.7676], ["N", 0.1156, 0.2918, 0.7208], ["N", 0.8031, 0.1478, 0.9604], ["N", 0.5599, 0.6473, 0.8982], ["N", 0.8567, 0.384, 0.7171], ["Si", 0.1673, 0.8314, 0.8954], ["N", 0.4581, 0.3517, 0.917], ["N", 0.0295, 0.5631, 0.6265], ["Si", 0.142, 0.1723, 0.6314], ["N", 0.5065, 0.0119, 0.9621], ["Si", 0.765, 0.9557, 0.6911], ["N", 0.0203, 0.7435, 0.6732], ["N", 0.1385, 0.5847, 0.8165], ["N", 0.6197, 0.3259, 0.6207], ["Si", 0.8818, 0.7683, 0.809], ["N", 0.8602, 0.7079, 0.6235], ["Si", 0.7446, 0.4737, 0.8435], ["Si", 0.9055, 0.0876, 0.941], ["Al", 0.6029, 0.6572, 0.8031], ["N", 0.0635, 0.3869, 0.6628], ["Al", 0.7961, 0.2316, 0.8012], ["N", 0.1898, 0.8372, 0.9633], ["N", 0.7411, 0.9204, 0.729], ["N", 0.823, 0.9142, 0.9207], ["Si", 0.357, 0.2615, 0.7881], ["Si", 0.8781, 0.2571, 0.6585], ["N", 0.2475, 0.4473, 0.9104], ["Si", 0.1565, 0.2728, 0.8919], ["Si", 0.7953, 0.9439, 0.835], ["N", 0.4223, 0.625, 0.7865], ["N", 0.5073, 0.9809, 0.8625], ["N", 0.4037, 0.734, 0.7234], ["N", 0.733, 0.6063, 0.823], ["Si", 0.051, 0.2197, 0.7561], ["N", 0.6865, 0.3408, 0.9637], ["N", 0.212, 0.8583, 0.7216], ["Si", 0.5179, 0.8463, 0.949], ["Si", 0.6463, 0.1958, 0.6359], ["Si", 0.8117, 0.8282, 0.9528], ["N", 0.2926, 0.0043, 0.6703], ["N", 0.4634, 0.3215, 0.672], ["Si", 0.3935, 0.2622, 0.852], ["Al", 0.1348, 0.0692, 0.8399], ["Si", 0.3052, 0.1643, 0.6824], ["N", 0.4365, 0.4683, 0.7276], ["N", 0.1697, 0.1953, 0.6673], ["Si", 0.4898, 0.6395, 0.6367], ["N", 0.7998, 0.1906, 0.6247], ["Si", 0.0661, 0.6593, 0.8402], ["Si", 0.936, 0.9409, 0.889], ["N", 0.3425, 0.1521, 0.9633], ["N", 0.4873, 0.9633, 0.749], ["Si", 0.0684, 0.2547, 0.6861], ["N", 0.743, 0.0681, 0.8226], ["Si", 0.5667, 0.9288, 0.8313], ["N", 0.5847, 0.9138, 0.6884], ["N", 0.0766, 0.1032, 0.8774], ["Si", 0.8549, 0.3573, 0.7518], ["N", 0.4911, 0.4912, 0.6213], ["N", 0.173, 0.8545, 0.6208], ["N", 0.4881, 0.0342, 0.6245], ["N", 0.0737, 0.4984, 0.9605], ["N", 0.9602, 0.9925, 0.9646], ["Si", 0.876, 0.7359, 0.6933], ["Si", 0.1379, 0.3908, 0.9399], ["N", 0.9847, 0.0076, 0.6224], ["Si", 0.3089, 0.6906, 0.7986], ["N", 0.9339, 0.2698, 0.7698], ["Si", 0.0544, 0.6277, 0.7872], ["Si", 0.5694, 0.8963, 0.7265], ["N", 0.3086, 0.0699, 0.8526], ["Si", 0.5078, 0.0121, 0.8978], ["Si", 0.4184, 0.4828, 0.8982], ["N", 0.6549, 0.8002, 0.6238], ["N", 0.4734, 0.6192, 0.6725], ["Si", 0.9201, 0.6218, 0.8983], ["Si", 0.1717, 0.6762, 0.9467], ["Si", 0.3305, 0.9955, 0.9488], ["Al", 0.533, 0.5027, 0.6927], ["N", 0.7556, 0.3646, 0.8187], ["N", 0.91, 0.5618, 0.8632], ["N", 0.9938, 0.8174, 0.8954], ["N", 0.7842, 0.919, 0.8715], ["N", 0.7528, 0.5023, 0.9143], ["Si", 0.7638, 0.4099, 0.693], ["N", 0.5623, 0.9016, 0.9145], ["Si", 0.1981, 0.8272, 0.6862]]}, "definitions": "The barrier for holes is the channel's valence edge less the insulator's, and that for electrons is the insulator's conduction edge less the channel's. By our own rule, the glass's valence edge passes over one filled level for every 20 anions, which in oxides usually puts it 0.2 to 0.7 eV under the highest, and with nitrogen can put it further. Its conduction edge passes over up to as many empty levels that are spread over fewer than ten atoms.", "run_times": ["r²SCAN and HSE06 on the channel's crystal (8 atoms): 8 s on 16 vCPUs (Intel Xeon).", "melt, quench and vibrations of the glass with PET-MAD, 6 runs (131 atoms): 1,105 to 1,220 s each on 4 vCPUs (Intel Xeon).", "r²SCAN relaxation of the glass in the DFT code, 6 runs (131 atoms): 86 to 969 s each on 16 vCPUs (AMD EPYC, Intel Xeon).", "levels of the glass in the DFT code, once with HSE06 and twice with dielectric-dependent PBE0, 6 runs (131 atoms): 149 to 343 s each on 16 vCPUs (AMD EPYC, Intel Xeon).", "melt and quench of the insulator on the channel with PET-MAD, 10 runs (307 atoms): 644 to 2,231 s each on 16 vCPUs (AMD EPYC, Intel Xeon).", "r²SCAN relaxation of the stack in the DFT code, 10 runs (403 atoms): 124 to 511 s each on 16 vCPUs (AMD EPYC, Intel Xeon)."]}